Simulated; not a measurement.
{"formula": "Nb4SiC3", "space_group": "P6_3/mmc", "property": "relaxed structure and formation energy", "method": {"name": "r²SCAN", "program": "dft", "known_error": "On alloys and other crystals with few anions or none in our tests, it missed measured formation enthalpies by 0.05 eV per atom and volumes by 1.5% on average. Its competing phases and elements may have used any of our builds. Put on one zero, their energies agreed within 0.13 meV per atom in nine of ten, but about one magnetic run in fifty ended in another state."}, "notes": ["A learned potential took the relaxation's first steps, and DFT finished it. No distortion of lower symmetry was looked for, except any that an order of spins or orbitals brings, so the crystal may be unstable against one.", "The hull is built from a list of measured and predicted phases of these elements, in the same method. Most of those were relaxed by a learned potential and then loosely by DFT, which in a few left the potential's cell as it was.", "In our tests the cohesive energies of 22 transition metals missed by 0.4 eV per atom on average, and a compound carries its elements' errors in proportion.", "The states at the Fermi level are averaged over about 0.1 eV.", "A label such as Nb1 counts that element's sites, in the structure's order.", "The formation energy is relative to bcc Nb, diamond Si and graphite.", "Our list of phases has no other structure of this formula, so none was compared.", "The relaxed crystal is itself among the listed phases, one from the Materials Project."], "values": {"formation_energy_eV_per_atom": -0.614, "energy_above_hull_meV_per_atom": 57, "cohesive_energy_eV_per_atom": 7.27, "band_gap_eV": 0.0, "states_at_fermi_level_per_eV_per_atom": 0.45, "unenhanced_sommerfeld_coefficient_mJ_per_K2_per_mol_of_atoms": 1.06, "density_g_per_cm3": 7.19, "volume_Å3_per_atom": 12.58, "magnetic_order": "none", "dimensions_of_bonding": 3, "is_polar": false, "nearest_neighbours_Å": {"Nb–C": 2.19, "Nb–Si": 2.67}, "neighbours": {"Nb1": "3 C at 2.19 Å, 3 Si at 2.67 Å and 9 Nb (3 at 3.06 and 6 at 3.19 Å)", "Nb2": "6 C (3 at 2.24 and 3 at 2.27 Å) and 12 Nb (3 at 3.06, 6 at 3.19 and 3 at 3.23 Å) [NbC₆ octahedron]", "Si": "6 Nb at 2.67 Å [trigonal prism]", "C1": "6 Nb at 2.27 Å", "C2": "6 Nb (3 at 2.19 and 3 at 2.24 Å)"}, "shortest_distances_of_other_pairs_Å": {"Si–Si": 3.19}, "lowest_mixture_of_other_formulas": [{"formula": "Nb6C5", "space_group": "P3_112", "share_of_atoms": 0.688, "formation_energy_eV_per_atom": -0.702, "structure_is_by_analogy": true}, {"formula": "Nb10Si6C", "space_group": "P-31m", "share_of_atoms": 0.212, "formation_energy_eV_per_atom": -0.747, "structure_is_by_analogy": true}, {"formula": "SiC", "space_group": "P6_3mc", "share_of_atoms": 0.1, "formation_energy_eV_per_atom": -0.3, "structure_is_from": "our own calculations"}], "energy_above_that_mixture_meV_per_atom": 57}, "structure": {"cell": {"a": 3.191, "c": 22.826}, "sites": [["Nb", "4e", 0, 0, 0.1653], ["Nb", "4f", "1/3", "2/3", 0.058], ["Si", "2c", "1/3", "2/3", 0.25], ["C", "2a", 0, 0, 0], ["C", "4f", "1/3", "2/3", 0.6135]], "relaxed_in": "r²SCAN", "before_relaxation": {"source": "a calculated one from the Materials Project", "space_group": "P6_3/mmc", "cell": {"a": 3.206, "c": 23.005}, "sites": [["Nb", "4e", 0, 0, 0.1652], ["Nb", "4f", "1/3", "2/3", 0.0577], ["Si", "2c", "1/3", "2/3", 0.25], ["C", "2a", 0, 0, 0], ["C", "4f", "1/3", "2/3", 0.6135]]}}, "notes_on_the_results": {"notes": ["Through its 3 C, Nb1 shares edges with 3 Nb, and corners with 9 Nb (Nb–C–Nb 94 to 178°). Through its 6 C, Nb2 shares edges with 12 Nb, and corners with 6 Nb (Nb–C–Nb 178 to 180°). That count leaves out Si.", "No lower state came from starting with parallel spins."]}, "run_times": {"relaxation_and_ground_state": ["The learned potential PET-MAD, first guess at the structure, which DFT may not use (16 atoms): 11 s on 4 vCPUs (AMD EPYC).", "r²SCAN single point, 4 runs (16 atoms): from 6 s (242 k-points, light settings) to 19 s (242 k-points, spin-polarised, light settings) on 4 vCPUs (Intel Xeon), summing to 49 s.", "r²SCAN single point (16 atoms, 768 k-points): 8 s on 16 vCPUs (AMD EPYC).", "r²SCAN relaxation (16 atoms, 288 k-points, 6 steps): 25 s on 4 vCPUs (Intel Xeon Platinum 8375C).", "r²SCAN single point with band energies (16 atoms, 288 k-points, bands at 116 k-points): 39 s on 4 vCPUs (Intel Xeon Platinum 8488C).", "Together these used 10 vCPU-minutes."]}}